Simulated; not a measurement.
{"formula": "CrCoRuGa", "space_group": "F-43m", "property": "optical response and colour of a metal", "method": {"name": "r²SCAN", "program": "dft", "known_error": "In our tests on 21 metals, its reflectance near 633 nm missed the measured one by 4 percentage points in the median, but by 19 to 28 in copper, TiN and AuAl₂, and in an earlier test by 38 in VN."}, "notes": ["The spectrum is that of independent particles, without local fields or spin–orbit coupling. The free electrons' damping isn't calculated, but taken as 0.1 eV. The transitions between bands are smeared by 0.1 eV, and their lifetimes, which would smooth peaks and dips, are left out.", "A reflectance is a flat surface's at normal incidence, and the colour is that of its mirror reflection in daylight. They and ε are means over polarisations. The film is free-standing and has that mean ε, and the sunlight is AM1.5G. The sphere is far smaller than the wavelength, and a value for a range is a mean over photon energy. The dip is the lowest clear local minimum from 390 to 750 nm, and its place is only rough.", "These are the figures of the magnetic order that is given, and can change much with that order. The plasma energy and colour can be far off if the moments are false. Its magnetic order, with its orbitals, has less symmetry than the structure, and so adds to any difference between polarisations. Domains, or warmth, would average that part out.", "The remaining notes are on the crystal's structure and ground state.", "r²SCAN puts the magnetic metals Cr, Fe and Co too low in energy beside many of their compounds, so one that has been made can seem unstable, most of all where that element is among its competing phases.", "r²SCAN can give a metal moments that are too large, or that the real one lacks, and can choose the wrong order."], "caution": "Some of these results are doubtful; see the notes after them.", "structure": {"cell": {"a": 5.857}, "sites": [["Cr", "4a", 0, 0, 0], ["Co", "4c", 0.25, 0.25, 0.25], ["Ru", "4d", 0.75, 0.75, 0.75], ["Ga", "4b", 0.5, 0.5, 0.5]], "relaxed_in": "r²SCAN", "starting_structure": "a calculated one from the Open Quantum Materials Database"}, "values": {"unscreened_plasma_energy_of_free_electrons_eV": null, "lowest_plasmon_eV": null, "interband_onset_eV": null, "reflectance_percent": {"450 nm": 54, "550 nm": 59, "633 nm": 56, "650 nm": 56}, "permittivity_at_633_nm": {"ε1": 12, "ε2": 31}, "dip_in_reflectance": {"wavelength_nm": 440, "reflectance_percent": 54}, "interband_ε2": {"0.5 eV": 28, "0.75 eV": 37, "1 eV": 42, "1.25 eV": 40, "1.5 eV": 41, "2 eV": 32, "3 eV": 26, "5 eV": 9.2}, "colour_CIELAB": {"L*": 81, "a*": -2, "b*": 3, "C*": 4}, "sunlight_absorbed_by_an_opaque_piece_percent": 41, "daylight_through_a_10_nm_film_percent": 13, "width_of_hyperbolic_range_eV": null, "absorption_of_a_small_sphere_in_water_um2_per_um3": {"400 to 700 nm": 8.8, "700 to 1350 nm": 2.7}, "mean_interband_ε2_from_800_to_2500_nm": 41}, "ground_state": {"method": "r²SCAN", "program": "dft", "energy_above_hull_meV_per_atom": 36, "magnetic_order": "antiferromagnetic"}, "notes_on_the_results": {"notes": ["In this method it is a semimetal, whose few free carriers depend on how the Fermi level is smeared. Their plasma energy comes out about 0.5 eV, which is too rough to count as a value, and the plasmon gets none either.", "Up to 8 eV, the mean ε₂ of the transitions between bands has a local peak of 43 at 1.0 eV. It is already over 1 at 0.3 eV, the lowest energy that is looked at, so no onset is given.", "At 633 nm, depending on the polarisation, the reflectance runs from 55 to 59%, a contrast of 4 points.", "The absorption of a small sphere of it in water has no strong, clear peak between 0.5 and 5 eV, but rises to 58 μm² per μm³ by 5 eV. The sphere's plasmon needs ε₁ near −3.5 and a small ε₂.", "From 2.52 eV to 2.66 eV, ε₁ is negative for one polarisation and positive for another, and that is the widest of several such stretches. But to count as hyperbolic it has to be larger in size than ε₂ in both, and no such range is 0.05 eV wide. Within that stretch it comes nearest at 2.60 eV, where ε is −0.43 + 26i at 45° from b and 1.6 + 24i at 55° from c.", "The order of its spins splits polarisations that the structure makes alike, so its contrast between polarisations and any hyperbolic range may owe something to that order, and aren't given as values.", "The remaining notes are on the crystal's structure and ground state.", "In its magnetic order, a distortion shifts atoms by up to 0.02 Å, which is averaged out in the structure that is given."]}, "run_times": {"this_property": ["r²SCAN single point with independent-particle optics (8 atoms, 864 k-points, 123 bands, k·p interpolation between the k-points, spin-polarised): 4.5 min on 4 vCPUs (AMD EPYC)."]}}